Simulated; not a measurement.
{"material": "amorphous Hf₀.₉Sm₀.₁O₁.₉₅ on 4H-SiC", "family": "amorphous insulators on GaN and silicon carbide", "design": {"channel": "4H-SiC", "host": "Hf", "guest": "Sm", "share": 0.1, "nitrogen": 0}, "what": "one periodic stack of amorphous Hf₀.₉Sm₀.₁O₁.₉₅ and 4H-SiC(0001), with two interfaces", "formula": "Hf32Sm4C120H24O82Si120", "method": "Quenched from the melt with the learned potential PET-MAD, and partly relaxed in r²SCAN (our DFT code) with the channel's inner planes held. The barriers use this stack's line-up, HSE06 edges for the channel, and dielectric-dependent PBE0 edges for the vibrating glass. The channel is two mirrored halves, whose backs are capped with hydrogen and face each other across a gap.", "check_against_measurements": {"summary": "Barriers for holes were compared with 18 photoemission values from three groups, mostly of simple oxides on GaN. A change of insulator within one group's values was 0.63 eV off, against 1.03 eV for predicting no change, but among the metal oxides alone it was hardly better than predicting no change. Barriers for electrons failed the same check (1.6 eV off, no better than no change), and oxynitrides, the interface's own dipole and the other properties are unchecked.", "properties": {"barrier for holes": {"bar": "missed, with an error in a change of 0.63 eV, where 0.5 was allowed and predicting no change gives 1.03", "least_change_taken_as_resolved": "0.65 eV"}}, "failed": {"barrier for electrons": "an error in a change of 1.63 eV, against a bar of 0.50 and 1.60 for predicting no change"}}, "known_limit": "Against 12 measured cases on GaN and SiC, ten of this method's conduction edges were within about 0.8 eV, as often high as low. MgO's was about 3 eV too low, and that of an oxide of Al and Ti 1.5 eV too high. So a change in the barrier for electrons between insulators was no better than predicting none. Where our DFT code holds a lanthanide's 4f shell in the core, it uses pslibrary's PAW files with an added f projector. That projector was set by agreement with VASP, so a repeat in VASP isn't wholly independent.", "caveats": ["The learned potential treated Sm as Y. DFT has Sm with its 4f shell in the core, so the edges leave out any 4f levels.", "By our own rule, a cell is partly crystallised if its cations' strongest Bragg peak is over half a perfect crystal's. Glassy ones have 0.15 to 0.4 of it, and some lie between.", "The hybrid's gaps of these glasses can miss those of real films by about 2 eV either way. Silica's is 9.9 eV against a measured 8.9 (Afanas'ev and Stesmans, 2000), and MgO's barriers on GaN are 2.3 eV for holes and 0.1 for electrons, against a measured 1.2 and 2.8 (Supardan and colleagues, 2019)."], "against_photoemission": "This very pair wasn't compared. In the check's HfO₂ on 4H-SiC, the insulator's conduction edge over the channel's valence edge is 0.23 eV above one group's measured value, and the barrier for holes is 0.57 eV above one group's measured value. This design may miss by another amount.", "quench_ps": 13.8, "partly_crystallised": false, "strongest_bragg_peak_of_the_cations": 0.28, "barriers_ev": {"electrons": 0.984, "holes": 2.117}, "r2scan_gap_at_one_k_point_ev": 2.778, "largest_force_left_ev_angstrom": 0.031, "structure_from_learned_potential": {"lattice_angstrom": [[9.228, 5.328, 0.0], [-9.228, 5.328, 0.0], [0.0, 0.0, 45.778]], "sites_fractional": [["Si", 0.0007, 0.4998, 0.599], ["Si", 0.1702, 0.8345, 0.5981], ["Si", 0.999, 0.0026, 0.6], ["Si", 0.1692, 0.3343, 0.5991], ["Si", 0.3327, 0.6637, 0.5975], ["Si", 0.3362, 0.1688, 0.5986], ["Si", 0.5036, 0.5019, 0.5986], ["Si", 0.6688, 0.8351, 0.5985], ["Si", 0.5035, 0.0013, 0.5966], ["Si", 0.6679, 0.3355, 0.5974], ["Si", 0.8395, 0.6713, 0.6001], ["Si", 0.836, 0.1688, 0.5978], ["C", 0.1664, 0.6659, 0.5847], ["C", 0.3351, 0.0014, 0.5847], ["C", 0.1675, 0.1671, 0.5858], ["C", 0.3363, 0.4996, 0.5848], ["C", 0.5008, 0.8316, 0.5844], ["C", 0.5019, 0.3358, 0.5844], ["C", 0.6707, 0.6685, 0.5857], ["C", 0.8335, 0.0013, 0.5847], ["C", 0.6696, 0.1695, 0.5843], ["C", 0.836, 0.5028, 0.5854], ["C", 0.0037, 0.8371, 0.5857], ["C", 0.0028, 0.3353, 0.5849], ["Si", 0.1662, 0.6663, 0.5435], ["Si", 0.3331, 0.0002, 0.5435], ["Si", 0.1664, 0.1665, 0.5442], ["Si", 0.3338, 0.4996, 0.5436], ["Si", 0.5002, 0.8327, 0.5434], ["Si", 0.5002, 0.3339, 0.5434], ["Si", 0.6674, 0.6668, 0.544], ["Si", 0.8333, 0.0002, 0.5436], ["Si", 0.6673, 0.1673, 0.5433], ["Si", 0.834, 0.5008, 0.5439], ["Si", 0.0006, 0.8342, 0.5441], ["Si", 0.0006, 0.3338, 0.5437], ["C", 0.1667, 0.5, 0.53], ["C", 0.3333, 0.8333, 0.53], ["C", 0.1667, 1.0, 0.53], ["C", 0.3333, 0.3333, 0.53], ["C", 0.5, 0.6667, 0.53], ["C", 0.5, 0.1667, 0.53], ["C", 0.6667, 0.5, 0.53], ["C", 0.8333, 0.8333, 0.53], ["C", 0.6667, 1.0, 0.53], ["C", 0.8333, 0.3333, 0.53], ["C", 0.0, 0.6667, 0.53], ["C", 0.0, 0.1667, 0.53], ["Si", 0.1667, 0.5, 0.4886], ["Si", 0.3333, 0.8333, 0.4886], ["Si", 0.1667, 1.0, 0.4886], ["Si", 0.3333, 0.3333, 0.4886], ["Si", 0.5, 0.6667, 0.4886], ["Si", 0.5, 0.1667, 0.4886], ["Si", 0.6667, 0.5, 0.4886], ["Si", 0.8333, 0.8333, 0.4886], ["Si", 0.6667, 1.0, 0.4886], ["Si", 0.8333, 0.3333, 0.4886], ["Si", 0.0, 0.6667, 0.4886], ["Si", 0.0, 0.1667, 0.4886], ["C", 0.1667, 0.6667, 0.4748], ["C", 0.3333, 0.0, 0.4748], ["C", 0.1667, 0.1667, 0.4748], ["C", 0.3333, 0.5, 0.4748], ["C", 0.5, 0.8333, 0.4748], ["C", 0.5, 0.3333, 0.4748], ["C", 0.6667, 0.6667, 0.4748], ["C", 0.8333, 0.0, 0.4748], ["C", 0.6667, 0.1667, 0.4748], ["C", 0.8333, 0.5, 0.4748], ["C", 0.0, 0.8333, 0.4748], ["C", 0.0, 0.3333, 0.4748], ["Si", 0.1667, 0.6667, 0.4336], ["Si", 0.3333, 0.0, 0.4336], ["Si", 0.1667, 0.1667, 0.4336], ["Si", 0.3333, 0.5, 0.4336], ["Si", 0.5, 0.8333, 0.4336], ["Si", 0.5, 0.3333, 0.4336], ["Si", 0.6667, 0.6667, 0.4336], ["Si", 0.8333, 0.0, 0.4336], ["Si", 0.6667, 0.1667, 0.4336], ["Si", 0.8333, 0.5, 0.4336], ["Si", 0.0, 0.8333, 0.4336], ["Si", 0.0, 0.3333, 0.4336], ["C", 1.0, 0.5, 0.42], ["C", 0.1667, 0.8333, 0.42], ["C", 0.0, 0.0, 0.42], ["C", 0.1667, 0.3333, 0.42], ["C", 0.3333, 0.6667, 0.42], ["C", 0.3333, 0.1667, 0.42], ["C", 0.5, 0.5, 0.42], ["C", 0.6667, 0.8333, 0.42], ["C", 0.5, 1.0, 0.42], ["C", 0.6667, 0.3333, 0.42], ["C", 0.8333, 0.6667, 0.42], ["C", 0.8333, 0.1667, 0.42], ["Si", 1.0, 0.5, 0.3786], ["Si", 0.1667, 0.8333, 0.3786], ["Si", 0.0, 0.0, 0.3786], ["Si", 0.1667, 0.3333, 0.3786], ["Si", 0.3333, 0.6667, 0.3786], ["Si", 0.3333, 0.1667, 0.3786], ["Si", 0.5, 0.5, 0.3786], ["Si", 0.6667, 0.8333, 0.3786], ["Si", 0.5, 1.0, 0.3786], ["Si", 0.6667, 0.3333, 0.3786], ["Si", 0.8333, 0.6667, 0.3786], ["Si", 0.8333, 0.1667, 0.3786], ["C", 0.1667, 0.6667, 0.3648], ["C", 0.3333, 0.0, 0.3648], ["C", 0.1667, 0.1667, 0.3648], ["C", 0.3333, 0.5, 0.3648], ["C", 0.5, 0.8333, 0.3648], ["C", 0.5, 0.3333, 0.3648], ["C", 0.6667, 0.6667, 0.3648], ["C", 0.8333, 0.0, 0.3648], ["C", 0.6667, 0.1667, 0.3648], ["C", 0.8333, 0.5, 0.3648], ["C", 0.0, 0.8333, 0.3648], ["C", 0.0, 0.3333, 0.3648], ["H", 0.1667, 0.6667, 0.3415], ["H", 0.3333, 0.0, 0.3415], ["H", 0.1667, 0.1667, 0.3415], ["H", 0.3333, 0.5, 0.3415], ["H", 0.5, 0.8333, 0.3415], ["H", 0.5, 0.3333, 0.3415], ["H", 0.6667, 0.6667, 0.3415], ["H", 0.8333, 0.0, 0.3415], ["H", 0.6667, 0.1667, 0.3415], ["H", 0.8333, 0.5, 0.3415], ["H", 0.0, 0.8333, 0.3415], ["H", 0.0, 0.3333, 0.3415], ["Si", 0.0035, 0.5046, 0.9983], ["Si", 0.1657, 0.8384, 0.999], ["Si", 0.9978, 0.0036, 0.0002], ["Si", 0.1675, 0.3408, 0.0019], ["Si", 0.3364, 0.674, 0.9978], ["Si", 0.329, 0.1702, 0.0012], ["Si", 0.5028, 0.5004, 0.9986], ["Si", 0.666, 0.8385, 0.9992], ["Si", 0.4981, 0.004, 0.0008], ["Si", 0.667, 0.3303, 0.0014], ["Si", 0.8307, 0.6673, 0.998], ["Si", 0.8359, 0.1713, 0.0015], ["C", 0.1685, 0.6721, 0.0124], ["C", 0.3305, 0.0029, 0.0138], ["C", 0.1634, 0.1697, 0.0145], ["C", 0.3382, 0.5073, 0.0126], ["C", 0.4996, 0.8372, 0.0134], ["C", 0.4997, 0.3339, 0.0139], ["C", 0.6673, 0.6699, 0.0124], ["C", 0.8332, 0.0022, 0.0139], ["C", 0.6664, 0.166, 0.0148], ["C", 0.8344, 0.5031, 0.0125], ["C", 0.9974, 0.8345, 0.0122], ["C", 0.0008, 0.3399, 0.0146], ["Si", 0.1672, 0.6677, 0.0543], ["Si", 0.3326, 0.0, 0.0551], ["Si", 0.1658, 0.1668, 0.0554], ["Si", 0.3349, 0.5022, 0.0544], ["Si", 0.4997, 0.8335, 0.0547], ["Si", 0.4998, 0.3335, 0.055], ["Si", 0.6669, 0.6671, 0.0543], ["Si", 0.8332, 0.0001, 0.0551], ["Si", 0.6665, 0.1662, 0.0555], ["Si", 0.834, 0.5011, 0.0544], ["Si", 0.9992, 0.833, 0.0545], ["Si", 0.0001, 0.3349, 0.0553], ["C", 0.1667, 0.5, 0.0686], ["C", 0.3333, 0.8333, 0.0686], ["C", 0.1667, 1.0, 0.0686], ["C", 0.3333, 0.3333, 0.0686], ["C", 0.5, 0.6667, 0.0686], ["C", 0.5, 0.1667, 0.0686], ["C", 0.6667, 0.5, 0.0686], ["C", 0.8333, 0.8333, 0.0686], ["C", 0.6667, 1.0, 0.0686], ["C", 0.8333, 0.3333, 0.0686], ["C", 0.0, 0.6667, 0.0686], ["C", 0.0, 0.1667, 0.0686], ["Si", 0.1667, 0.5, 0.11], ["Si", 0.3333, 0.8333, 0.11], ["Si", 0.1667, 1.0, 0.11], ["Si", 0.3333, 0.3333, 0.11], ["Si", 0.5, 0.6667, 0.11], ["Si", 0.5, 0.1667, 0.11], ["Si", 0.6667, 0.5, 0.11], ["Si", 0.8333, 0.8333, 0.11], ["Si", 0.6667, 1.0, 0.11], ["Si", 0.8333, 0.3333, 0.11], ["Si", 0.0, 0.6667, 0.11], ["Si", 0.0, 0.1667, 0.11], ["C", 0.1667, 0.6667, 0.1238], ["C", 0.3333, 0.0, 0.1238], ["C", 0.1667, 0.1667, 0.1238], ["C", 0.3333, 0.5, 0.1238], ["C", 0.5, 0.8333, 0.1238], ["C", 0.5, 0.3333, 0.1238], ["C", 0.6667, 0.6667, 0.1238], ["C", 0.8333, 0.0, 0.1238], ["C", 0.6667, 0.1667, 0.1238], ["C", 0.8333, 0.5, 0.1238], ["C", 0.0, 0.8333, 0.1238], ["C", 0.0, 0.3333, 0.1238], ["Si", 0.1667, 0.6667, 0.165], ["Si", 0.3333, 0.0, 0.165], ["Si", 0.1667, 0.1667, 0.165], ["Si", 0.3333, 0.5, 0.165], ["Si", 0.5, 0.8333, 0.165], ["Si", 0.5, 0.3333, 0.165], ["Si", 0.6667, 0.6667, 0.165], ["Si", 0.8333, 0.0, 0.165], ["Si", 0.6667, 0.1667, 0.165], ["Si", 0.8333, 0.5, 0.165], ["Si", 0.0, 0.8333, 0.165], ["Si", 0.0, 0.3333, 0.165], ["C", 1.0, 0.5, 0.1786], ["C", 0.1667, 0.8333, 0.1786], ["C", 0.0, 0.0, 0.1786], ["C", 0.1667, 0.3333, 0.1786], ["C", 0.3333, 0.6667, 0.1786], ["C", 0.3333, 0.1667, 0.1786], ["C", 0.5, 0.5, 0.1786], ["C", 0.6667, 0.8333, 0.1786], ["C", 0.5, 1.0, 0.1786], ["C", 0.6667, 0.3333, 0.1786], ["C", 0.8333, 0.6667, 0.1786], ["C", 0.8333, 0.1667, 0.1786], ["Si", 1.0, 0.5, 0.22], ["Si", 0.1667, 0.8333, 0.22], ["Si", 0.0, 0.0, 0.22], ["Si", 0.1667, 0.3333, 0.22], ["Si", 0.3333, 0.6667, 0.22], ["Si", 0.3333, 0.1667, 0.22], ["Si", 0.5, 0.5, 0.22], ["Si", 0.6667, 0.8333, 0.22], ["Si", 0.5, 1.0, 0.22], ["Si", 0.6667, 0.3333, 0.22], ["Si", 0.8333, 0.6667, 0.22], ["Si", 0.8333, 0.1667, 0.22], ["C", 0.1667, 0.6667, 0.2338], ["C", 0.3333, 0.0, 0.2338], ["C", 0.1667, 0.1667, 0.2338], ["C", 0.3333, 0.5, 0.2338], ["C", 0.5, 0.8333, 0.2338], ["C", 0.5, 0.3333, 0.2338], ["C", 0.6667, 0.6667, 0.2338], ["C", 0.8333, 0.0, 0.2338], ["C", 0.6667, 0.1667, 0.2338], ["C", 0.8333, 0.5, 0.2338], ["C", 0.0, 0.8333, 0.2338], ["C", 0.0, 0.3333, 0.2338], ["H", 0.1667, 0.6667, 0.2572], ["H", 0.3333, 0.0, 0.2572], ["H", 0.1667, 0.1667, 0.2572], ["H", 0.3333, 0.5, 0.2572], ["H", 0.5, 0.8333, 0.2572], ["H", 0.5, 0.3333, 0.2572], ["H", 0.6667, 0.6667, 0.2572], ["H", 0.8333, 0.0, 0.2572], ["H", 0.6667, 0.1667, 0.2572], ["H", 0.8333, 0.5, 0.2572], ["H", 0.0, 0.8333, 0.2572], ["H", 0.0, 0.3333, 0.2572], ["O", 0.4329, 0.4081, 0.7969], ["Hf", 0.1614, 0.4734, 0.6649], ["Hf", 0.3918, 0.623, 0.8025], ["O", 0.3862, 0.0478, 0.7415], ["Hf", 0.8047, 0.3084, 0.6638], ["O", 0.5028, 0.9934, 0.6318], ["O", 0.2243, 0.4534, 0.8235], ["O", 0.89, 0.9365, 0.7636], ["O", 0.145, 0.875, 0.783], ["O", 0.9906, 0.1029, 0.6971], ["O", 0.1734, 0.347, 0.6346], ["Hf", 0.681, 0.2536, 0.8338], ["O", 0.8844, 0.8656, 0.8951], ["O", 0.5193, 0.2926, 0.8461], ["Sm", 0.6529, 0.8331, 0.7531], ["Hf", 0.6646, 0.5389, 0.7985], ["Hf", 0.4325, 0.3199, 0.8838], ["O", 0.6214, 0.5165, 0.749], ["O", 0.0218, 0.2875, 0.7637], ["Sm", 0.8641, 0.5697, 0.8772], ["O", 0.0062, 0.2082, 0.8519], ["O", 0.6695, 0.0693, 0.9166], ["O", 0.8458, 0.1814, 0.9665], ["O", 0.7184, 0.6076, 0.8415], ["O", 0.8058, 0.4172, 0.9152], ["Hf", 0.5889, 0.6821, 0.6679], ["O", 0.3508, 0.2392, 0.6939], ["O", 0.3409, 0.6926, 0.9616], ["O", 0.8469, 0.3923, 0.8547], ["O", 0.4908, 0.8738, 0.7318], ["O", 0.1687, 0.3452, 0.9667], ["Sm", 0.1777, 0.3986, 0.8767], ["O", 0.9812, 0.3514, 0.6847], ["Hf", 0.3572, 0.9228, 0.777], ["O", 0.2645, 0.7119, 0.7966], ["O", 0.1809, 0.6707, 0.6815], ["O", 0.6731, 0.3187, 0.9659], ["O", 0.7644, 0.0945, 0.7419], ["O", 0.323, 0.6559, 0.6333], ["O", 0.1213, 0.14, 0.8031], ["Hf", 0.8347, 0.2496, 0.9279], ["O", 0.6364, 0.5184, 0.8969], ["Sm", 0.3812, 0.4006, 0.7332], ["Hf", 0.3521, 0.0406, 0.9363], ["Hf", 0.3333, 0.2142, 0.8175], ["O", 0.5748, 0.5096, 0.6914], ["O", 0.193, 0.7294, 0.7435], ["O", 0.9914, 0.4517, 0.7968], ["Hf", 0.8248, 0.2992, 0.7681], ["O", 0.512, 0.504, 0.6354], ["O", 0.1622, 0.0273, 0.9168], ["O", 0.4901, 0.2357, 0.9174], ["Hf", 0.0502, 0.6419, 0.7775], ["O", 0.9986, 0.0051, 0.9635], ["O", 0.3911, 0.9915, 0.6885], ["O", 0.5436, 0.9053, 0.7878], ["Hf", 0.658, 0.4535, 0.9386], ["O", 0.0616, 0.8994, 0.8414], ["O", 0.1795, 0.8257, 0.6346], ["O", 0.6609, 0.8481, 0.9638], ["O", 0.8372, 0.1734, 0.6338], ["Hf", 0.1432, 0.2013, 0.9382], ["O", 0.8575, 0.6827, 0.6357], ["Hf", 0.9735, 0.8447, 0.9321], ["Hf", 0.3629, 0.8466, 0.6583], ["O", 0.2783, 0.4847, 0.7012], ["O", 0.2895, 0.3353, 0.9105], ["O", 0.9957, 0.4941, 0.6356], ["O", 0.7484, 0.8314, 0.69], ["O", 0.9007, 0.5022, 0.7465], ["O", 0.4156, 0.4863, 0.8648], ["O", 0.0191, 0.5143, 0.9626], ["Hf", 0.8505, 0.0185, 0.6659], ["O", 0.3092, 0.1642, 0.9653], ["O", 0.7016, 0.3635, 0.7955], ["O", 0.8581, 0.5252, 0.6849], ["O", 0.666, 0.3359, 0.6335], ["O", 0.4064, 0.0884, 0.8036], ["O", 0.8469, 0.9379, 0.8321], ["Hf", 0.6654, 0.9498, 0.8241], ["O", 0.245, 0.1826, 0.8598], ["O", 0.8263, 0.6632, 0.9603], ["O", 0.7995, 0.1721, 0.8056], ["O", 0.562, 0.7581, 0.9027], ["Hf", 0.0387, 0.2854, 0.8107], ["O", 0.884, 0.6799, 0.7907], ["Hf", 0.4959, 0.3277, 0.6619], ["O", 0.6174, 0.7016, 0.7915], ["Hf", 0.0121, 0.0207, 0.8647], ["O", 0.1438, 0.547, 0.8999], ["O", 0.076, 0.8717, 0.6928], ["O", 0.6719, 0.834, 0.6347], ["Hf", 0.1656, 0.6639, 0.9333], ["O", 0.3541, 0.1832, 0.6338], ["Hf", 0.2448, 0.0429, 0.7118], ["Hf", 0.9852, 0.8983, 0.8012], ["O", 0.7137, 0.0976, 0.682], ["O", 0.1629, 0.8484, 0.962], ["O", 0.0215, 0.7118, 0.9121], ["Hf", 0.5408, 0.8733, 0.933], ["O", 0.6147, 0.0573, 0.8499], ["O", 0.3449, 0.864, 0.9181], ["O", 0.6252, 0.2808, 0.6885], ["O", 0.5151, 0.7447, 0.8386], ["Hf", 0.7248, 0.4581, 0.7207], ["Hf", 0.0085, 0.707, 0.6663], ["Hf", 0.583, 0.0823, 0.7161], ["O", 0.0008, 0.2221, 0.9122], ["Hf", 0.9838, 0.1181, 0.7397], ["O", 0.4585, 0.7515, 0.6822], ["Hf", 0.598, 0.6643, 0.8699], ["Hf", 0.3171, 0.6804, 0.7208], ["O", 0.9803, 0.0048, 0.6351], ["O", 0.6597, 0.2657, 0.7405], ["O", 0.486, 0.0085, 0.9649], ["O", 0.5229, 0.4886, 0.9634], ["O", 0.3882, 0.6017, 0.7544], ["O", 0.1947, 0.164, 0.7403]]}, "structure_after_r2scan": {"lattice_angstrom": [[9.228, 5.328, 0.0], [-9.228, 5.328, 0.0], [0.0, 0.0, 45.778]], "sites_fractional": [["Si", 0.9992, 0.4966, 0.5991], ["Si", 0.1689, 0.8314, 0.5983], ["Si", 0.9979, 0.9993, 0.6002], ["Si", 0.1677, 0.331, 0.5989], ["Si", 0.3317, 0.6605, 0.5975], ["Si", 0.3343, 0.1655, 0.5988], ["Si", 0.5015, 0.4979, 0.5985], ["Si", 0.667, 0.8315, 0.5986], ["Si", 0.5018, 0.9985, 0.597], ["Si", 0.6663, 0.3323, 0.5976], ["Si", 0.8374, 0.6678, 0.6002], ["Si", 0.8343, 0.165, 0.5978], ["C", 0.1655, 0.6634, 0.5849], ["C", 0.3338, 0.9987, 0.5849], ["C", 0.1662, 0.1641, 0.5858], ["C", 0.3349, 0.4968, 0.5848], ["C", 0.4998, 0.8294, 0.5847], ["C", 0.5005, 0.3324, 0.5846], ["C", 0.669, 0.6654, 0.5858], ["C", 0.8322, 0.9979, 0.5848], ["C", 0.6681, 0.1665, 0.5845], ["C", 0.8343, 0.4998, 0.5856], ["C", 0.0024, 0.8341, 0.586], ["C", 0.0011, 0.3322, 0.585], ["Si", 0.166, 0.6658, 0.5436], ["Si", 0.3328, 0.9997, 0.5436], ["Si", 0.1662, 0.1659, 0.5442], ["Si", 0.3337, 0.4992, 0.5436], ["Si", 0.5001, 0.8324, 0.5435], ["Si", 0.4999, 0.3333, 0.5435], ["Si", 0.6672, 0.6664, 0.544], ["Si", 0.8331, 0.9995, 0.5437], ["Si", 0.667, 0.1667, 0.5434], ["Si", 0.8337, 0.5003, 0.5439], ["Si", 0.0005, 0.8337, 0.5442], ["Si", 0.0002, 0.3333, 0.5438], ["C", 0.1667, 0.5, 0.53], ["C", 0.3333, 0.8333, 0.53], ["C", 0.1667, 1.0, 0.53], ["C", 0.3333, 0.3333, 0.53], ["C", 0.5, 0.6667, 0.53], ["C", 0.5, 0.1667, 0.53], ["C", 0.6667, 0.5, 0.53], ["C", 0.8333, 0.8333, 0.53], ["C", 0.6667, 1.0, 0.53], ["C", 0.8333, 0.3333, 0.53], ["C", 0.0, 0.6667, 0.53], ["C", 0.0, 0.1667, 0.53], ["Si", 0.1667, 0.5, 0.4886], ["Si", 0.3333, 0.8333, 0.4886], ["Si", 0.1667, 1.0, 0.4886], ["Si", 0.3333, 0.3333, 0.4886], ["Si", 0.5, 0.6667, 0.4886], ["Si", 0.5, 0.1667, 0.4886], ["Si", 0.6667, 0.5, 0.4886], ["Si", 0.8333, 0.8333, 0.4886], ["Si", 0.6667, 1.0, 0.4886], ["Si", 0.8333, 0.3333, 0.4886], ["Si", 0.0, 0.6667, 0.4886], ["Si", 0.0, 0.1667, 0.4886], ["C", 0.1667, 0.6667, 0.4748], ["C", 0.3333, 0.0, 0.4748], ["C", 0.1667, 0.1667, 0.4748], ["C", 0.3333, 0.5, 0.4748], ["C", 0.5, 0.8333, 0.4748], ["C", 0.5, 0.3333, 0.4748], ["C", 0.6667, 0.6667, 0.4748], ["C", 0.8333, 0.0, 0.4748], ["C", 0.6667, 0.1667, 0.4748], ["C", 0.8333, 0.5, 0.4748], ["C", 0.0, 0.8333, 0.4748], ["C", 0.0, 0.3333, 0.4748], ["Si", 0.1667, 0.6667, 0.4336], ["Si", 0.3333, 0.0, 0.4336], ["Si", 0.1667, 0.1667, 0.4336], ["Si", 0.3333, 0.5, 0.4336], ["Si", 0.5, 0.8333, 0.4336], ["Si", 0.5, 0.3333, 0.4336], ["Si", 0.6667, 0.6667, 0.4336], ["Si", 0.8333, 0.0, 0.4336], ["Si", 0.6667, 0.1667, 0.4336], ["Si", 0.8333, 0.5, 0.4336], ["Si", 0.0, 0.8333, 0.4336], ["Si", 0.0, 0.3333, 0.4336], ["C", 1.0, 0.5, 0.42], ["C", 0.1667, 0.8333, 0.42], ["C", 0.0, 0.0, 0.42], ["C", 0.1667, 0.3333, 0.42], ["C", 0.3333, 0.6667, 0.42], ["C", 0.3333, 0.1667, 0.42], ["C", 0.5, 0.5, 0.42], ["C", 0.6667, 0.8333, 0.42], ["C", 0.5, 1.0, 0.42], ["C", 0.6667, 0.3333, 0.42], ["C", 0.8333, 0.6667, 0.42], ["C", 0.8333, 0.1667, 0.42], ["Si", 1.0, 0.5, 0.3786], ["Si", 0.1667, 0.8333, 0.3786], ["Si", 0.0, 0.0, 0.3786], ["Si", 0.1667, 0.3333, 0.3786], ["Si", 0.3333, 0.6667, 0.3786], ["Si", 0.3333, 0.1667, 0.3786], ["Si", 0.5, 0.5, 0.3786], ["Si", 0.6667, 0.8333, 0.3786], ["Si", 0.5, 1.0, 0.3786], ["Si", 0.6667, 0.3333, 0.3786], ["Si", 0.8333, 0.6667, 0.3786], ["Si", 0.8333, 0.1667, 0.3786], ["C", 0.1667, 0.6667, 0.3648], ["C", 0.3333, 0.0, 0.3648], ["C", 0.1667, 0.1667, 0.3648], ["C", 0.3333, 0.5, 0.3648], ["C", 0.5, 0.8333, 0.3648], ["C", 0.5, 0.3333, 0.3648], ["C", 0.6667, 0.6667, 0.3648], ["C", 0.8333, 0.0, 0.3648], ["C", 0.6667, 0.1667, 0.3648], ["C", 0.8333, 0.5, 0.3648], ["C", 0.0, 0.8333, 0.3648], ["C", 0.0, 0.3333, 0.3648], ["H", 0.1667, 0.6667, 0.3415], ["H", 0.3333, 0.0, 0.3415], ["H", 0.1667, 0.1667, 0.3415], ["H", 0.3333, 0.5, 0.3415], ["H", 0.5, 0.8333, 0.3415], ["H", 0.5, 0.3333, 0.3415], ["H", 0.6667, 0.6667, 0.3415], ["H", 0.8333, 0.0, 0.3415], ["H", 0.6667, 0.1667, 0.3415], ["H", 0.8333, 0.5, 0.3415], ["H", 0.0, 0.8333, 0.3415], ["H", 0.0, 0.3333, 0.3415], ["Si", 0.002, 0.5022, 0.9991], ["Si", 0.165, 0.8356, 0.9993], ["Si", 0.9969, 0.0012, 0.0003], ["Si", 0.1661, 0.3374, 0.0017], ["Si", 0.3347, 0.6708, 0.9982], ["Si", 0.3286, 0.1675, 0.0012], ["Si", 0.5016, 0.498, 0.9988], ["Si", 0.6645, 0.8359, 0.9993], ["Si", 0.4975, 0.0017, 0.0008], ["Si", 0.665, 0.3283, 0.0019], ["Si", 0.8291, 0.6648, 0.9984], ["Si", 0.8344, 0.1696, 0.0012], ["C", 0.1677, 0.6699, 0.0128], ["C", 0.3302, 0.0009, 0.0139], ["C", 0.1631, 0.1674, 0.0144], ["C", 0.3365, 0.5041, 0.0126], ["C", 0.4986, 0.8349, 0.0135], ["C", 0.4982, 0.3318, 0.0141], ["C", 0.6659, 0.668, 0.0126], ["C", 0.832, 0.0006, 0.0137], ["C", 0.6656, 0.1642, 0.0148], ["C", 0.833, 0.5008, 0.0128], ["C", 0.9967, 0.8325, 0.0124], ["C", 0.9999, 0.3369, 0.0145], ["Si", 0.1672, 0.6674, 0.0544], ["Si", 0.3326, 0.9998, 0.0551], ["Si", 0.1657, 0.1665, 0.0553], ["Si", 0.3346, 0.5015, 0.0544], ["Si", 0.4995, 0.8332, 0.0547], ["Si", 0.4994, 0.333, 0.0551], ["Si", 0.6665, 0.6668, 0.0543], ["Si", 0.833, 0.9999, 0.0549], ["Si", 0.6663, 0.1657, 0.0555], ["Si", 0.8337, 0.5006, 0.0546], ["Si", 0.999, 0.8326, 0.0545], ["Si", 0.9999, 0.3343, 0.0552], ["C", 0.1667, 0.5, 0.0686], ["C", 0.3333, 0.8333, 0.0686], ["C", 0.1667, 1.0, 0.0686], ["C", 0.3333, 0.3333, 0.0686], ["C", 0.5, 0.6667, 0.0686], ["C", 0.5, 0.1667, 0.0686], ["C", 0.6667, 0.5, 0.0686], ["C", 0.8333, 0.8333, 0.0686], ["C", 0.6667, 1.0, 0.0686], ["C", 0.8333, 0.3333, 0.0686], ["C", 0.0, 0.6667, 0.0686], ["C", 0.0, 0.1667, 0.0686], ["Si", 0.1667, 0.5, 0.11], ["Si", 0.3333, 0.8333, 0.11], ["Si", 0.1667, 1.0, 0.11], ["Si", 0.3333, 0.3333, 0.11], ["Si", 0.5, 0.6667, 0.11], ["Si", 0.5, 0.1667, 0.11], ["Si", 0.6667, 0.5, 0.11], ["Si", 0.8333, 0.8333, 0.11], ["Si", 0.6667, 1.0, 0.11], ["Si", 0.8333, 0.3333, 0.11], ["Si", 0.0, 0.6667, 0.11], ["Si", 0.0, 0.1667, 0.11], ["C", 0.1667, 0.6667, 0.1238], ["C", 0.3333, 0.0, 0.1238], ["C", 0.1667, 0.1667, 0.1238], ["C", 0.3333, 0.5, 0.1238], ["C", 0.5, 0.8333, 0.1238], ["C", 0.5, 0.3333, 0.1238], ["C", 0.6667, 0.6667, 0.1238], ["C", 0.8333, 0.0, 0.1238], ["C", 0.6667, 0.1667, 0.1238], ["C", 0.8333, 0.5, 0.1238], ["C", 0.0, 0.8333, 0.1238], ["C", 0.0, 0.3333, 0.1238], ["Si", 0.1667, 0.6667, 0.165], ["Si", 0.3333, 0.0, 0.165], ["Si", 0.1667, 0.1667, 0.165], ["Si", 0.3333, 0.5, 0.165], ["Si", 0.5, 0.8333, 0.165], ["Si", 0.5, 0.3333, 0.165], ["Si", 0.6667, 0.6667, 0.165], ["Si", 0.8333, 0.0, 0.165], ["Si", 0.6667, 0.1667, 0.165], ["Si", 0.8333, 0.5, 0.165], ["Si", 0.0, 0.8333, 0.165], ["Si", 0.0, 0.3333, 0.165], ["C", 1.0, 0.5, 0.1786], ["C", 0.1667, 0.8333, 0.1786], ["C", 0.0, 0.0, 0.1786], ["C", 0.1667, 0.3333, 0.1786], ["C", 0.3333, 0.6667, 0.1786], ["C", 0.3333, 0.1667, 0.1786], ["C", 0.5, 0.5, 0.1786], ["C", 0.6667, 0.8333, 0.1786], ["C", 0.5, 1.0, 0.1786], ["C", 0.6667, 0.3333, 0.1786], ["C", 0.8333, 0.6667, 0.1786], ["C", 0.8333, 0.1667, 0.1786], ["Si", 1.0, 0.5, 0.22], ["Si", 0.1667, 0.8333, 0.22], ["Si", 0.0, 0.0, 0.22], ["Si", 0.1667, 0.3333, 0.22], ["Si", 0.3333, 0.6667, 0.22], ["Si", 0.3333, 0.1667, 0.22], ["Si", 0.5, 0.5, 0.22], ["Si", 0.6667, 0.8333, 0.22], ["Si", 0.5, 1.0, 0.22], ["Si", 0.6667, 0.3333, 0.22], ["Si", 0.8333, 0.6667, 0.22], ["Si", 0.8333, 0.1667, 0.22], ["C", 0.1667, 0.6667, 0.2338], ["C", 0.3333, 0.0, 0.2338], ["C", 0.1667, 0.1667, 0.2338], ["C", 0.3333, 0.5, 0.2338], ["C", 0.5, 0.8333, 0.2338], ["C", 0.5, 0.3333, 0.2338], ["C", 0.6667, 0.6667, 0.2338], ["C", 0.8333, 0.0, 0.2338], ["C", 0.6667, 0.1667, 0.2338], ["C", 0.8333, 0.5, 0.2338], ["C", 0.0, 0.8333, 0.2338], ["C", 0.0, 0.3333, 0.2338], ["H", 0.1667, 0.6667, 0.2572], ["H", 0.3333, 0.0, 0.2572], ["H", 0.1667, 0.1667, 0.2572], ["H", 0.3333, 0.5, 0.2572], ["H", 0.5, 0.8333, 0.2572], ["H", 0.5, 0.3333, 0.2572], ["H", 0.6667, 0.6667, 0.2572], ["H", 0.8333, 0.0, 0.2572], ["H", 0.6667, 0.1667, 0.2572], ["H", 0.8333, 0.5, 0.2572], ["H", 0.0, 0.8333, 0.2572], ["H", 0.0, 0.3333, 0.2572], ["O", 0.4326, 0.3691, 0.7932], ["Hf", 0.1567, 0.4635, 0.6647], ["Hf", 0.3906, 0.6245, 0.8027], ["O", 0.3806, 0.0375, 0.7417], ["Hf", 0.799, 0.2963, 0.6637], ["O", 0.5003, 0.9892, 0.6323], ["O", 0.228, 0.441, 0.8216], ["O", 0.881, 0.9187, 0.7642], ["O", 0.1416, 0.8612, 0.7826], ["O", 0.9816, 0.0871, 0.6967], ["O", 0.1705, 0.34, 0.6344], ["Hf", 0.6795, 0.2316, 0.8338], ["O", 0.8792, 0.857, 0.8945], ["O", 0.5184, 0.2739, 0.8455], ["Sm", 0.6447, 0.786, 0.7493], ["Hf", 0.6599, 0.5179, 0.7992], ["Hf", 0.4337, 0.3104, 0.8829], ["O", 0.6319, 0.5252, 0.7482], ["O", 0.022, 0.2713, 0.763], ["Sm", 0.8747, 0.5578, 0.877], ["O", 0.0072, 0.1939, 0.8506], ["O", 0.6645, 0.0555, 0.9166], ["O", 0.8425, 0.1797, 0.966], ["O", 0.7142, 0.5877, 0.8411], ["O", 0.8026, 0.4058, 0.9162], ["Hf", 0.5822, 0.6702, 0.6675], ["O", 0.3485, 0.2255, 0.6946], ["O", 0.3381, 0.6871, 0.9619], ["O", 0.8432, 0.3605, 0.8564], ["O", 0.4833, 0.8615, 0.7333], ["O", 0.1665, 0.338, 0.9664], ["Sm", 0.1757, 0.3939, 0.8761], ["O", 0.9764, 0.3392, 0.6843], ["Hf", 0.3533, 0.9027, 0.7756], ["O", 0.2521, 0.6984, 0.7977], ["O", 0.1776, 0.6606, 0.6816], ["O", 0.6658, 0.3148, 0.9665], ["O", 0.7608, 0.0865, 0.7415], ["O", 0.3239, 0.6507, 0.6335], ["O", 0.1204, 0.1211, 0.8033], ["Hf", 0.8317, 0.2368, 0.9266], ["O", 0.6376, 0.5096, 0.8967], ["Sm", 0.3709, 0.378, 0.7357], ["Hf", 0.3498, 0.0323, 0.9363], ["Hf", 0.3332, 0.1875, 0.817], ["O", 0.5718, 0.4996, 0.6912], ["O", 0.1892, 0.7162, 0.7437], ["O", 0.9897, 0.4358, 0.7965], ["Hf", 0.8219, 0.285, 0.7675], ["O", 0.5079, 0.4959, 0.6353], ["O", 0.1572, 0.0172, 0.9171], ["O", 0.4865, 0.2268, 0.9173], ["Hf", 0.0442, 0.6266, 0.7774], ["O", 0.9974, 0.0011, 0.9637], ["O", 0.3856, 0.9769, 0.6891], ["O", 0.5284, 0.8686, 0.7881], ["Hf", 0.6553, 0.4486, 0.939], ["O", 0.0589, 0.8813, 0.8414], ["O", 0.1774, 0.8196, 0.6349], ["O", 0.658, 0.8427, 0.9639], ["O", 0.8336, 0.1652, 0.6338], ["Hf", 0.1462, 0.196, 0.9381], ["O", 0.8518, 0.6757, 0.636], ["Hf", 0.9663, 0.8403, 0.9324], ["Hf", 0.3604, 0.8385, 0.6579], ["O", 0.2741, 0.4739, 0.701], ["O", 0.291, 0.3268, 0.9099], ["O", 0.9946, 0.4907, 0.6358], ["O", 0.7402, 0.8169, 0.6909], ["O", 0.8977, 0.4878, 0.7462], ["O", 0.42, 0.4771, 0.8642], ["O", 0.0181, 0.5127, 0.9635], ["Hf", 0.8427, 0.0055, 0.6654], ["O", 0.3083, 0.1579, 0.9653], ["O", 0.7032, 0.3464, 0.796], ["O", 0.8548, 0.5134, 0.685], ["O", 0.6634, 0.3303, 0.6339], ["O", 0.4091, 0.0632, 0.8039], ["O", 0.8449, 0.9201, 0.832], ["Hf", 0.6661, 0.9331, 0.8223], ["O", 0.2462, 0.1672, 0.8595], ["O", 0.8238, 0.6591, 0.9609], ["O", 0.7971, 0.154, 0.8046], ["O", 0.5532, 0.7387, 0.9035], ["Hf", 0.0414, 0.2716, 0.8095], ["O", 0.8797, 0.6628, 0.7913], ["Hf", 0.4921, 0.3183, 0.662], ["O", 0.6077, 0.6764, 0.7925], ["Hf", 0.0139, 0.008, 0.864], ["O", 0.1225, 0.5369, 0.8999], ["O", 0.0675, 0.8528, 0.6934], ["O", 0.6679, 0.8273, 0.6351], ["Hf", 0.1594, 0.6577, 0.9341], ["O", 0.3495, 0.1762, 0.6341], ["Hf", 0.2382, 0.027, 0.7114], ["Hf", 0.9836, 0.8831, 0.8008], ["O", 0.7088, 0.0856, 0.6822], ["O", 0.1625, 0.8434, 0.9625], ["O", 0.0165, 0.7067, 0.9141], ["Hf", 0.5336, 0.8593, 0.933], ["O", 0.6137, 0.035, 0.849], ["O", 0.3402, 0.8538, 0.9183], ["O", 0.6207, 0.2684, 0.6886], ["O", 0.5148, 0.7336, 0.8393], ["Hf", 0.7227, 0.4478, 0.7204], ["Hf", 0.0038, 0.6941, 0.6657], ["Hf", 0.579, 0.0706, 0.7165], ["O", 0.0002, 0.2116, 0.9121], ["Hf", 0.9709, 0.0979, 0.7391], ["O", 0.4565, 0.7438, 0.6828], ["Hf", 0.6016, 0.6558, 0.8701], ["Hf", 0.3117, 0.6688, 0.72], ["O", 0.9782, 0.9983, 0.6354], ["O", 0.6527, 0.2557, 0.7409], ["O", 0.4836, 0.0026, 0.9649], ["O", 0.5209, 0.4846, 0.9636], ["O", 0.3799, 0.5889, 0.7547], ["O", 0.1793, 0.1366, 0.7404]]}, "definitions": "The barrier for holes is the channel's valence edge less the insulator's, and that for electrons is the insulator's conduction edge less the channel's. By our own rule, the glass's valence edge passes over one filled level for every 20 anions, which in oxides usually puts it 0.2 to 0.7 eV under the highest, and with nitrogen can put it further. Its conduction edge passes over up to as many empty levels that are spread over fewer than ten atoms.", "run_times": ["r²SCAN and HSE06 on the channel's crystal in our DFT code (8 atoms): 8 s on 16 vCPUs (Intel Xeon).", "melt, quench and vibrations of the glass with PET-MAD, 6 runs (106 atoms): 2,158 to 2,263 s each on 4 vCPUs (AMD EPYC).", "r²SCAN relaxation of the glass in our DFT code, 6 runs (106 atoms): 263 to 581 s each on 16 vCPUs (Intel Xeon).", "levels of the glass in our DFT code, once with HSE06 and twice with dielectric-dependent PBE0, 6 runs (106 atoms): 691 to 991 s each on 16 vCPUs (Intel Xeon).", "melt and quench of the insulator on the channel with PET-MAD, 10 runs (286 atoms): 1,383 to 1,623 s each on 16 vCPUs (AMD EPYC).", "r²SCAN relaxation of the stack in our DFT code, 10 runs (382 atoms): 334 to 851 s each on 16 vCPUs (Intel Xeon)."]}